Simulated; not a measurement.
{"film": "amorphous In–Ga oxide (In:Ga = 1:1)", "defect": "one added H", "method": "Plane-wave PAW DFT in VASP 6.6.1, with the potentials In_d, Ga_d_GW, Zn, O and H, at 450 eV, in a periodic amorphous cell of about 72 metal atoms, made self-consistent at the one k-point (¼, ¼, ¼). Each run begins with a rough one in PBEsol, which in a charged cell gives a BRMIX warning, as it starts from neutral atoms. Every run is a single point at a structure that r²SCAN relaxed in our DFT code, in a cell that a learned potential had quenched. A defect's structure is a minimum from a search about one site. It needn't be the lowest there, nor its charge the stable one. The cell has one defect for about 100 O, and a uniform background cancels any charge. Its O are matched to the perfect film's by the least movement, which also names any vacant site, and a distance from the defect is from the nearest of that site and its H. r²SCAN and LAK are meta-GGAs, and HSE06 is a screened hybrid. A quadrupole coupling, as NMR sees it, is C_Q = eQV_zz/h, where V_zz is the largest principal value in size of the electric field gradient at the nucleus, with the atoms at rest and no spin. η is that tensor's asymmetry, from 0 to 1, and near 1 the sign of C_Q means little. Q is 2.85783 for ²H, −25.58 for ¹⁷O, 772 for ¹¹⁵In, 107 for ⁷¹Ga and 122 for ⁶⁷Zn, in mb (Pyykkö, Mol. Phys. 116, 1328, 2018), the last good to 8%. The cores are frozen, so their polarisation is left out. The atoms described are any H, any hydroxyl's O, the nearest metal to any H on metal and, where electrons are trapped, the nearby metal or pair of metals whose spheres gain most s electrons in r²SCAN. Beside an H, those must also match the metals that hold the electrons in our DFT code. If that leaves no O or no metal, the most changed one is added, which is that within 4 Å whose 1s level the defect moves most, up or down. In, Ga and Zn count as bonded to O within 2.65, 2.35 and 2.5 Å, and to H within 2.45, 2.2 and 2.25, and H to O within 1.3.", "film's_making": "The film is modelled by 8 cubic, periodic and stoichiometric cells of 180 atoms, with no surface and no hydrogen of their own. A learned potential cooled each from a melt, at 10 K/ps from 1,900 to 700 K, at no pressure. r²SCAN relaxed the cells to zero pressure, though a cube keeps a shear stress of about 1 GPa, and aged them: it put a vacancy (neutral, and +2) or a proton at each O, or a hydride beside each metal atom, relaxed, undid that and relaxed again, and kept any form that was over 0.04 eV lower with no O–O or metal–metal bond. A wider search can still find lower ones. A sputtered or ALD film isn't made so, and its structure may differ.", "known_errors": "Against PySCF's r²SCAN with all electrons in 11 small molecules, the gradients at In, Ga and Zn were on average 10 to 12% too small with the usual potentials, and 2 to 4% with semicore ones, which free the next s and p shells. With either they were about 4% too small at O, and 3% too large at H. In four cells of amorphous InGaZnO₄, semicore potentials raised In's by 10%, Ga's by 9% and Zn's by 4%. No value here is corrected for that. In five defects' cells with the usual potentials, a cutoff of 600 eV or four k-points moved an element's in r²SCAN by under 1% on average. No larger cell was tried, and no second code has repeated a film.", "lab_check": "Against seven measured couplings of Zn, Ga and O in crystalline oxides and hydroxides, r²SCAN's median miss was 20%, which misses our bar of 15%, LAK's 20% and HSE06's 18%. r²SCAN's were 20 to 26% too small at three Ga, 43% at the one Zn, and up to 17% too large at three O. With semicore potentials, which we tried afterwards, its median miss was 18%. We found none at In or H, or in a film.", "series": "Quadrupole couplings: added H atoms in amorphous In–Ga oxide (In:Ga = 1:1)", "cell": {"name": "cell 5, site 122", "atoms_with_no_defect": "In36 Ga36 O108", "side_Å": 13.21, "film's_density_g/cm³": 6.02}, "charge": "−1", "hydrogen_is": "a hydroxyl", "atoms_within_4_Å_of_the_defect_or_described_below,_by_their_numbers_in_this_cell,_xyz_in_Å": "H 180: 0.00 0.00 0.00; O 76: -0.69 0.11 0.68; O 116: 1.74 -1.36 0.59; O 86: -0.50 1.68 -1.70; O 122: 0.31 -1.10 -2.20; In 26: 0.53 -0.29 2.42; In 18: -1.40 2.11 0.12; In 25: -2.01 -1.69 -0.21; In 32: 2.24 -0.79 -1.41; O 109: 1.93 1.08 1.84; O 81: -2.43 -0.11 -1.53; Ga 66: -1.04 0.13 -2.76; Ga 54: 2.38 2.29 0.51; O 179: 0.47 3.34 0.70; O 112: 3.37 0.77 -0.34; O 124: 0.20 -2.30 2.68; O 72: -2.89 -1.41 1.69; O 176: -3.34 1.45 0.86; Ga 38: 1.60 -2.97 1.61; O 113: -0.49 0.87 3.80; In 1: 3.66 -0.47 1.38; O 126: 2.66 0.57 -2.93; In 15: -0.72 -4.06 -0.97", "about_this_form": ["Its H is bonded as at charge +1, and metals nearby trap the two further electrons. Except in Ga-rich films with no In, such forms nearly always lie over their site's form at +1 in HSE06, even with the Fermi level at the conduction edge.", "The film doesn't go back once this defect is undone, so its changes include a lasting rearrangement."], "nuclei": [{"nucleus": "²H of atom 180", "is": "a hydroxyl's H", "neighbours_(and_how_many_O_each_metal_has)": "nearest O at 0.970 and 2.28 Å; its O has In at 2.16 Å (6 O), In at 2.19 Å (6 O), In at 2.40 Å (4 O)", "C_Q_MHz": {"r²SCAN": 0.29, "LAK": 0.29, "HSE06": 0.292}, "η": {"r²SCAN": 0.01, "LAK": 0.01, "HSE06": 0.01}}, {"nucleus": "¹⁷O of atom 76", "is": "a hydroxyl's O", "neighbours_(and_how_many_O_each_metal_has)": "In at 2.16 Å (6 O), In at 2.19 Å (6 O), In at 2.40 Å (4 O); H at 0.970 Å", "from_the_defect_Å": 0.97, "in_the_perfect_film": "In at 2.04 Å (5 O), In at 2.06 Å (5 O), In at 2.07 Å (6 O)", "moved_from_there_Å": 0.32, "in_the_perfect_film_in_r²SCAN": {"C_Q_MHz": 4.49, "η": 0.37}, "C_Q_MHz": {"r²SCAN": -5.99, "LAK": -6.38, "HSE06": -5.89}, "η": {"r²SCAN": 0.22, "LAK": 0.2, "HSE06": 0.23}}, {"nucleus": "¹¹⁵In of atom 25", "is": "a metal with a share of the trapped electrons", "neighbours": "O at 2.09, 2.11, 2.40 and 2.40 Å; nearest metal In at 2.80 Å", "from_the_defect_Å": 2.63, "in_the_perfect_film": "O at 2.02, 2.05, 2.06, 2.16 and 2.54 Å; nearest metal Ga at 3.06 Å", "moved_from_there_Å": 0.66, "s_electrons_gained_in_r²SCAN": 0.12, "in_the_perfect_film_in_r²SCAN": {"C_Q_MHz": -292, "η": 0.88}, "C_Q_MHz": {"r²SCAN": 358, "LAK": 364, "HSE06": 375}, "η": {"r²SCAN": 0.81, "LAK": 0.86, "HSE06": 0.81}}, {"nucleus": "¹¹⁵In of atom 15", "is": "a metal with a share of the trapped electrons", "neighbours": "O at 2.09, 2.22, 2.30 and 2.34 Å; nearest metal In at 2.80 Å", "from_the_defect_Å": 4.23, "in_the_perfect_film": "O at 2.04, 2.05, 2.16, 2.18 and 2.27 Å; nearest metal Ga at 3.29 Å", "moved_from_there_Å": 0.44, "s_electrons_gained_in_r²SCAN": 0.1, "in_the_perfect_film_in_r²SCAN": {"C_Q_MHz": -100, "η": 0.99}, "C_Q_MHz": {"r²SCAN": -231, "LAK": -243, "HSE06": -244}, "η": {"r²SCAN": 0.61, "LAK": 0.59, "HSE06": 0.61}}], "other_atoms_within_4_Å": {"columns": "the atom (and its neighbours), its distance from the defect in Å, C_Q in MHz in the perfect film in r²SCAN, the same here in r²SCAN, LAK and HSE06, and η here in r²SCAN", "rows": ["O 116 (In3Ga, was In3) 2.28 3.30 -3.59 -3.38 -3.71 0.17", "O 86 (In2Ga) 2.44 4.15 4.28 4.00 4.45 0.78", "O 122 (InGa2, was In2Ga2) 2.48 2.62 4.27 4.05 4.46 0.55", "In 26 (6 O) 2.49 137 -228 -228 -239 0.77", "In 18 (6 O, was 5 O) 2.53 -359 237 234 251 0.72", "In 32 (5 O) 2.76 205 -154 -153 -161 0.99", "O 109 (In3Ga) 2.87 -2.18 -2.65 -2.49 -2.74 0.73", "O 81 (InGa2) 2.88 4.10 4.67 4.43 4.84 0.48", "Ga 66 (5 O) 2.96 14.3 -15.5 -15.7 -16.2 0.58", "Ga 54 (5 O) 3.35 -31.5 -31.2 -31.6 -32.4 0.62", "O 179 (In2Ga2) 3.45 1.91 1.63 1.57 1.65 0.59", "O 112 (In3Ga) 3.48 2.20 1.83 1.83 1.82 0.67", "O 124 (In2Ga) 3.53 5.89 5.77 5.34 6.04 0.27", "O 72 (In2Ga) 3.63 -4.25 4.62 -4.29 4.83 0.96", "O 176 (InGa2, was InGa3) 3.74 3.49 5.43 5.18 5.59 0.20", "Ga 38 (5 O, was 4 O) 3.74 22.7 16.2 16.3 16.6 0.66", "O 113 (In2Ga) 3.93 5.03 5.08 4.67 5.35 0.84", "In 1 (6 O) 3.94 -96 -110 -108 -116 0.92", "O 126 (In2Ga) 4.00 5.61 5.80 5.38 6.03 0.25"]}, "run_times": ["r²SCAN ground state, with core levels and field gradients, in VASP, 2 runs (180 to 181 atoms): 792 to 894 s each on 16 vCPUs (AMD EPYC, Intel Xeon).", "LAK ground state, with core levels and field gradients, in VASP (181 atoms): 605 s on 16 vCPUs (AMD EPYC).", "HSE06 ground state, with core levels and field gradients, in VASP (181 atoms): 2,550 s on 16 vCPUs (AMD EPYC)."]}